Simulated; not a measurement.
{"formula": "Y8PdGa2", "space_group": "C2/m", "property": "Bader charges", "method": {"name": "r²SCAN, with Bader's analysis of the density", "program": "our DFT code", "known_error": "In our tests on over 100 crystals, our DFT code's and VASP's mean charges of an element differed by 0.01 e in the median, and by about 0.3 e at most, in perchlorates, where our DFT code's match a calculation with all the electrons."}, "notes": ["Sites are numbered by element in the order of the structure's list, and are given only where an element's atoms differ by 0.05 e or more.", "A Bader charge is not an oxidation state: in a salt it's usually smaller, and in an alloy it also counts how the atoms share the space.", "Our own script averages the atoms' charges, and gives any maximum of the density on a bond between two like atoms of a non-metal or metalloid to those atoms.", "Electrons between the atoms, as in an electride, count as an atom's unless the density has a maximum there."], "values": {"mean_charges_e": {"Y": 0.97, "Pd": -2.8, "Ga": -2.47}, "charges_of_unlike_sites_e": {"Y1": 0.8, "Y2": 1.15, "Y3": 1.04, "Y4": 0.89}, "mean_basin_volumes_Å3": {"Y": 23.1, "Pd": 39.4, "Ga": 37.8}}, "structure": {"cell": {"a": 18.77, "b": 4.921, "c": 6.653, "beta": 102.94}, "sites": [["Y", "4i", 0.0901, 0, 0.4597], ["Y", "4i", 0.1567, 0, 0.9865], ["Y", "4i", 0.2896, 0, 0.67], ["Y", "4i", 0.4736, 0, 0.2167], ["Pd", "2a", 0, 0, 0], ["Ga", "4i", 0.3148, 0, 0.243]], "relaxed_in": "r²SCAN", "starting_structure": "a calculated one from the Alexandria database"}, "ground_state": {"method": "r²SCAN", "program": "our DFT code", "energy_above_hull_meV_per_atom": 82, "magnetic_order": "none"}, "run_times": {"this_property": ["Our DFT code, r²SCAN single point with Bader charges (11 atoms, 320 k-points): 24 s on 16 vCPUs (AMD EPYC)."]}}